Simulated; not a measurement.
{"formula": "GaSi3C3N", "space_group": "Pm", "property": "surface energy and band edges", "of": {"face": "(0 1 0)", "terminations": ["Si2CN, with GaSiC2 at 1.55 Å beneath it as cut", "GaSiC2, with Si2CN at 1.55 Å beneath it as cut"]}, "method": {"name": "r²SCAN on a slab", "program": "dft"}, "notes": ["The cut breaks 11.0 Si–C (1.86 to 1.90 Å) and 3.7 Ga–N (1.99 Å) bonds per nm², for the two new faces together.", "The slab's two sides differ, so its energy and stress are their means, and any pair of numbers is in the order of the terminations.", "The slab is bare and stoichiometric. A learned potential (PET-OMat) chose its cut.", "The remaining notes are on the crystal's structure and ground state.", "The gap in r²SCAN is typically 20 to 30% too narrow, by our tests."], "caution": "Some of these results are doubtful; see the notes after them.", "structure": {"cell": {"a": 5.072, "b": 3.092, "c": 5.364, "beta": 90.24}, "sites": [["Ga", "1a", 0, 0, 0], ["Si", "1a", 0.4933, 0, 0.6675], ["Si", "1b", 0.5005, 0.5, 0.1738], ["Si", "1b", 0.9893, 0.5, 0.5014], ["C", "1a", 0.3956, 0, 0.0061], ["C", "1a", 0.8629, 0, 0.652], ["C", "1b", 0.3637, 0.5, 0.5009], ["N", "1b", 0.8582, 0.5, 0.1903]], "relaxed_in": "r²SCAN", "starting_structure": "a calculated one from the Alexandria database", "slab": {"atoms": 48, "thickness_A": 18.6, "surface_cell": {"a": 5.07, "b": 5.36, "gamma": 90.2}}}, "values": {"mean_surface_energy_J_per_m2": null, "ionisation_energy_eV": null, "electron_affinity_eV": null}, "ground_state": {"method": "r²SCAN", "program": "dft", "energy_above_hull_meV_per_atom": 43, "magnetic_order": "none"}, "notes_on_the_results": {"notes": ["As cut, the slab has an electric field inside, from a polar cut or from charge that passes between its sides, and it wasn't relaxed. Another termination of this face needn't have one. Such a field tilts a slab's levels, and makes its energy depend on its thickness. So its figures are unreliable, and none is given as a value."], "on_the_method": {"known_error": "None applies, since it gives no value."}}, "run_times": {"this_property": ["The learned potential PET-OMat, first guess at the structure, which DFT may not use (8 atoms): 9 s on 4 vCPUs (AMD EPYC).", "The learned potential PET-OMat, screening and relaxations of candidate slabs, 6 runs (at most 128 atoms): from 41 s (1 face) to 7.3 min (13 faces) on 16 vCPUs, summing to 13 min.", "r²SCAN single point, 10 runs: from 7 s (8 atoms, 147 k-points) to 95 s (32 atoms, 28 k-points, cell with vacuum) on 4 vCPUs (Intel Xeon), summing to 5.8 min.", "r²SCAN single point, 19 runs: from 15 s (24 atoms, 144 k-points, cell with vacuum) to 2.5 min (80 atoms, 72 k-points, cell with vacuum) on 16 vCPUs, summing to 17 min.", "r²SCAN relaxation in a fixed cell, 3 runs (cell with vacuum): from 15 s (24 atoms, 18 k-points, 8 steps) to 60 s (40 atoms, 60 k-points, 6 steps) on 16 vCPUs (Intel Xeon), summing to 1.7 min.", "HSE06 single point with band energies (8 atoms, 72 k-points, bands at 4 k-points): 7 s on 16 vCPUs (AMD EPYC).", "r²SCAN single point with band energies, 2 runs (8 atoms, bands at 1 k-point): 14 s (72 k-points) and 15 s (105 k-points) on 4 vCPUs (Intel Xeon).", "HSE06 single point (24 atoms, 21 k-points, cell with vacuum): 58 s on 16 vCPUs (Intel Xeon).", "Together these used 9.1 vCPU-hours.", "These runs were for 7 cuts of its faces together."]}}